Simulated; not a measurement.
{"formula": "CsVO3", "space_group": "Pbcm", "property": "spin–orbit splittings at the band edges", "method": {"name": "r²SCAN with spin–orbit coupling", "program": "dft", "known_error": "In our tests on 11 semiconductors with no atom heavier than tellurium, r²SCAN's split-off energies were typically 5% under the measured ones (in Carrier and Wei, arXiv:cond-mat/0403409), while its gaps are usually too narrow, and its spin splittings have had only one test against measurement (Sakano et al., arXiv:1205.3005)."}, "notes": ["The bands, and so the gap, were made self-consistent with spin–orbit coupling, with no atom moved.", "The crystal has an inversion, which with time reversal keeps every level twofold, so no band's spins are split.", "Coordinates of k are in the reciprocal axes of the conventional cell.", "The remaining notes are on the crystal's structure and ground state.", "In a chromate or an alkali metal's vanadate, the gap in r²SCAN can be too wide, as four were by 15 to 23% in our tests."], "caution": "The crystal's structure or ground state is in some doubt; see the notes after the results.", "structure": {"cell": {"a": 5.458, "b": 12.305, "c": 5.783}, "sites": [["Cs", "4d", 0.0859, 0.0977, 0.25], ["V", "4d", 0.4494, 0.8279, 0.25], ["O", "4c", 0.4588, 0.25, 0], ["O", "4d", 0.1514, 0.8471, 0.25], ["O", "4d", 0.4102, 0.4451, 0.25]], "relaxed_in": "r²SCAN", "starting_structure": "a measured one from the Crystallography Open Database"}, "values": {"r²SCAN_gap_without_the_coupling_eV": 3.49, "r²SCAN_gap_with_the_coupling_eV": 3.48, "valence_top_at": "near k = (0.5, 0, 0.33)", "conduction_bottom_at": "zone-boundary point k = (0.5, 0, 0)", "valence_spin_splitting_meV": 0, "valence_spin_splitting_coefficient_α_eV_Å": 0, "conduction_spin_splitting_meV": 0, "conduction_spin_splitting_coefficient_α_eV_Å": 0}, "measured": ["Measured: optical gap 3.4 eV (approximate absorption edge).", "Measured: optical gap 3.4 eV (absorption edge, approximate)."], "ground_state": {"method": "r²SCAN", "program": "dft", "energy_above_hull_meV_per_atom": 0, "magnetic_order": "none"}, "notes_on_the_results": {"notes": ["Without the coupling, neither edge is a threefold level that lies clear of the other bands, so no split-off energy is given.", "The remaining notes are on the crystal's structure and ground state.", "Learned potentials relaxed some other structures of this formula and put them higher, and DFT didn't calculate them, so one may still be lower."]}, "run_times": {"this_property": ["r²SCAN+SOC single point with band energies (20 atoms, 24 k-points, with a search for the band edges over many further k-points): 19 s on 16 vCPUs (Intel Xeon)."]}}